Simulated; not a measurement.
{"formula": "Ag2InAlTe4", "space_group": "I-4", "property": "phonon spectrum", "method": {"name": "harmonic phonons by finite displacements in r²SCAN+rVV10", "program": "The DFT code for the forces and phonopy 4.13 for the interpolation, with our own scripts for the force constants and sums", "known_error": "In our tests of r²SCAN on insulators without moments, the highest optical frequency at Γ, without any longitudinal shift, was typically 1.3% from the measured one (91 crystals) and the entropy at 298 K 1.2% (62), with nine in ten within about 6 and 4%, but one soft polar mode was 30% too low."}, "notes": ["The force constants are from frozen waves at 4 distinct wavevectors, on a superlattice that is at least 12 Å across.", "The LO–TO splitting is from Born charges and ε∞ found by perturbation theory with r²SCAN.", "The optical frequencies at Γ are without the shift of the longitudinal modes.", "The sums over the modes are given whether or not the crystal survives to each temperature, and leave out anharmonicity and thermal expansion.", "An instability between the calculated wavevectors could be missed, as could a weak one to a uniform strain.", "The Debye temperature is that of a Debye spectrum with the same mean frequency, and can lie far from the usual one, which rests on the sound waves.", "The dispersion's lines are in the reciprocal axes of the conventional cell, and run from Γ up to the wave that doubles the primitive cell. A point with * is interpolated, which is least sure for the lowest branches, and can make a real mode imaginary. At ζ = 0 the longitudinal modes have their shift for that direction.", "Wavevectors q are in the reciprocal axes of the conventional cell.", "The values leave out spin–orbit coupling.", "The remaining notes are on the crystal's structure and ground state.", "r²SCAN+rVV10 puts Cu's and Ag's filled d levels too high, so such a compound's gap is typically 0.6 to 1.1 eV too narrow, and can close.", "With spin–orbit coupling a gap in r²SCAN+rVV10 is usually too narrow, so it needn't be nearer the real one than the gap without."], "values": {"has_imaginary_modes": false, "highest_frequency_cm-1": 317, "optical_frequencies_at_gamma_cm-1": [27, 27, 47, 55, 61, 61, 112, 112, 121, 126, 126, 131, 135, 135, 143, 168, 168, 172, 297, 304, 304], "highest_longitudinal_frequency_at_gamma_cm-1": 314, "frequencies_at_zone_boundary_cm-1": {"q = (0, 0, 1)": [25, 25, 36, 36, 37, 43, 48, 48, 78, 91, 115, 115, 128, 133, 134, 134, 136, 141, 170, 170, 178, 308, 311, 311], "q = (1/2, 1/2, 0)": [26, 26, 31, 31, 35, 39, 55, 57, 91, 99, 110, 112, 127, 129, 132, 132, 142, 143, 169, 172, 173, 302, 306, 317], "q = (1/2, 0, 1/2)": [29, 31, 35, 40, 44, 53, 58, 61, 83, 88, 107, 109, 124, 129, 134, 136, 138, 143, 168, 173, 175, 292, 309, 313]}, "dispersion_cm-1": {"(ζ, 0, 0)": {"ζ = 0": [0, 0, 0, 27, 27, 47, 55, 61, 62, 112, 114, 121, 126, 126, 131, 135, 137, 143, 168, 172, 174, 297, 304, 314], "ζ = 1/4*": [20, 23, 30, 33, 40, 46, 55, 60, 61, 105, 109, 120, 123, 129, 132, 136, 138, 142, 168, 172, 175, 294, 306, 314], "ζ = 1/2*": [30, 32, 32, 38, 47, 53, 55, 61, 78, 94, 103, 112, 121, 131, 135, 136, 138, 143, 168, 173, 175, 293, 309, 313], "ζ = 3/4*": [29, 30, 36, 37, 44, 46, 50, 56, 82, 95, 105, 112, 125, 129, 134, 136, 138, 143, 170, 172, 175, 301, 311, 312], "ζ = 1": [25, 25, 36, 36, 37, 43, 48, 48, 78, 91, 115, 115, 128, 133, 134, 134, 136, 141, 170, 170, 178, 308, 311, 311]}, "(ζ, ζ, 0)": {"ζ = 0": [0, 0, 0, 27, 27, 47, 55, 61, 62, 112, 114, 121, 126, 126, 131, 135, 137, 143, 168, 172, 174, 297, 304, 314], "ζ = 1/8*": [14, 17, 28, 30, 31, 47, 55, 60, 62, 107, 111, 123, 124, 128, 131, 136, 138, 142, 169, 171, 175, 296, 305, 313], "ζ = 1/4*": [25, 29, 30, 33, 45, 51, 54, 57, 65, 101, 109, 120, 123, 129, 132, 136, 139, 143, 170, 170, 175, 295, 308, 312], "ζ = 3/8*": [28, 29, 32, 33, 40, 43, 54, 57, 81, 101, 109, 114, 124, 129, 133, 135, 138, 144, 169, 171, 174, 299, 307, 315], "ζ = 1/2": [26, 26, 31, 31, 35, 39, 55, 57, 91, 99, 110, 112, 127, 129, 132, 132, 142, 143, 169, 172, 173, 302, 306, 317]}, "(0, 0, ζ)": {"ζ = 0": [0, 0, 0, 27, 27, 48, 55, 61, 61, 112, 112, 121, 126, 127, 135, 135, 136, 143, 168, 168, 178, 304, 304, 308], "ζ = 1/4*": [10, 10, 22, 28, 28, 47, 54, 60, 60, 112, 112, 120, 125, 127, 135, 135, 136, 144, 169, 169, 178, 305, 305, 308], "ζ = 1/2*": [19, 19, 29, 29, 38, 45, 54, 56, 56, 112, 113, 113, 125, 129, 135, 135, 136, 144, 169, 169, 178, 307, 307, 308], "ζ = 3/4*": [25, 25, 33, 33, 38, 44, 51, 51, 67, 101, 115, 115, 127, 132, 134, 134, 135, 143, 170, 170, 178, 308, 310, 310], "ζ = 1": [25, 25, 36, 36, 37, 43, 48, 48, 78, 91, 115, 115, 128, 133, 134, 134, 136, 141, 170, 170, 178, 308, 311, 311]}}, "density_of_states": {"bin_width_cm-1": 20, "percent_of_modes": [1, 17, 15, 2, 4, 10, 20, 5, 12, 0, 0, 0, 0, 0, 3, 9]}, "mean_frequency_cm-1": 123, "mean_frequency_by_element_cm-1": {"Ag": 78, "In": 116, "Al": 278, "Te": 109}, "debye_temperature_of_the_mean_frequency_K": 236, "widest_gap_cm-1": 114, "branch_groups": [{"branches": 18, "range_cm-1": [0, 146], "kinetic_energy_percent": {"Te": 56, "Ag": 33}}, {"branches": 3, "range_cm-1": [168, 178], "kinetic_energy_percent": {"Te": 50, "In": 49}}, {"branches": 3, "range_cm-1": [292, 317], "kinetic_energy_percent": {"Al": 88, "Te": 11}}], "zero_point_energy_meV_per_atom": 22.9, "vibrational_free_energy_meV_per_atom": {"50 K": 21, "100 K": 13, "200 K": -17, "298 K": -58, "600 K": -227, "1000 K": -511}, "vibrational_entropy_J_per_K_mol_atoms": {"50 K": 9.7, "100 K": 20.6, "200 K": 35.3, "298 K": 44.6, "600 K": 61.7, "1000 K": 74.3}, "isochoric_heat_capacity_J_per_K_mol_atoms": {"50 K": 12.2, "100 K": 18.9, "200 K": 22.9, "298 K": 23.9, "600 K": 24.7, "1000 K": 24.8}, "isochoric_specific_heat_at_298_K_J_per_g_K": 0.221, "mean_on_site_force_constant_N_per_m": {"Ag": 51, "In": 115, "Al": 133, "Te": 115}, "rms_displacement_along_one_axis_at_298_K_Å": {"Ag": 0.178, "In": 0.132, "Al": 0.123, "Te": 0.13}, "rms_displacement_along_one_axis_at_0_K_Å": {"Ag": 0.054, "In": 0.044, "Al": 0.056, "Te": 0.043}, "rms_displacement_by_axis_at_298_K_Å": {"Ag": {"c": 0.178, "perpendicular to c": 0.179}, "In": {"c": 0.128, "perpendicular to c": 0.135}, "Al": {"c": 0.12, "perpendicular to c": 0.125}, "Te": {"c": 0.135, "perpendicular to c": 0.128}}}, "structure": {"cell": {"a": 6.407, "c": 12.401}, "sites": [["Ag", "2a", 0, 0, 0], ["Ag", "2c", 0, 0.5, 0.25], ["In", "2b", 0, 0, 0.5], ["Al", "2d", 0, 0.5, 0.75], ["Te", "8g", 0.2374, 0.2584, 0.8693]], "relaxed_in": "r²SCAN+rVV10", "starting_structure": "a calculated one, made by putting other elements into a structure from the Materials Project or the Crystallography Open Database and relaxing it with the learned potential PET-OMat"}, "ground_state": {"method": "r²SCAN+rVV10", "program": "dft", "energy_above_hull_meV_per_atom": 0, "magnetic_order": "none"}, "notes_on_the_results": {"notes": ["The zone's boundary is listed only where a wave doubles the cell. The softest mode there has 58% of its kinetic energy on Ag and 42% on Te, and moves the atoms mostly perpendicular to c. Ag moves furthest."]}, "run_times": {"this_property": ["r²SCAN+rVV10 single point (8 atoms, 128 k-points): 18 s on 4 vCPUs (AMD EPYC).", "r²SCAN+rVV10 single point, 58 runs: from 8 s (8 atoms, 128 k-points) to 25 s (16 atoms, 64 k-points) on 16 vCPUs (AMD EPYC), summing to 17 min.", "r²SCAN DFPT permittivity and Born charges with their ground state (8 atoms, 5×5×5 k-mesh, 7×7×7 k-mesh for the density and further k-points of its own for the field's response): 92 s on 16 vCPUs (AMD EPYC).", "phonopy, phonon spectrum and thermal properties from given force constants (8 atoms): 2 s on 4 vCPUs (Intel Xeon).", "phonopy, phonon density of states from given force constants (8 atoms): 1 s on 4 vCPUs (Intel Xeon).", "phonopy, phonon dispersion from given force constants (8 atoms): 1 s on 4 vCPUs (Intel Xeon).", "Together these used 5.1 vCPU-hours."]}}